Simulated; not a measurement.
{"formula": "HfSn(PO4)2", "space_group": "C2/m", "property": "Bader charges", "method": {"name": "r²SCAN, with Bader's analysis of the density", "program": "our DFT code", "known_error": "In our tests on over 100 crystals, our DFT code's and VASP's mean charges of an element differed by 0.01 e in the median, and by about 0.3 e at most, in perchlorates, where our DFT code's match a calculation with all the electrons."}, "notes": ["A Bader charge is not an oxidation state: in a salt it's usually smaller, and in an alloy it also counts how the atoms share the space.", "Our own script averages the atoms' charges, and gives any maximum of the density on a bond between two like atoms of a non-metal or metalloid to those atoms.", "The values leave out spin–orbit coupling.", "The remaining notes are on the crystal's structure and ground state.", "The gap in r²SCAN is typically 20 to 30% too narrow, by our tests."], "structure": {"cell": {"a": 8.341, "b": 5.349, "c": 7.483, "beta": 89.74}, "sites": [["Hf", "2a", 0, 0, 0], ["Sn", "2c", 0, 0, 0.5], ["P", "4i", 0.3559, 0, 0.7721], ["O", "4i", 0.2329, 0, 0.9249], ["O", "4i", 0.2845, 0, 0.5877], ["O", "8j", 0.0371, 0.2639, 0.2017]], "relaxed_in": "r²SCAN", "starting_structure": "a calculated one from the Alexandria database"}, "values": {"mean_charges_e": {"Hf": 2.83, "Sn": 1.61, "P": 3.89, "O": -1.53}, "mean_basin_volumes_Å3": {"Hf": 9.9, "Sn": 21.0, "P": 2.8, "O": 16.0}}, "ground_state": {"method": "r²SCAN", "program": "our DFT code", "energy_above_hull_meV_per_atom": 55, "magnetic_order": "none"}, "run_times": {"this_property": ["Our DFT code, r²SCAN single point with Bader charges (12 atoms, 240 k-points): 32 s on 4 vCPUs (AMD EPYC)."]}}